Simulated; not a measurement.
{"formula": "BAsO4", "space_group": "I-4", "property": "point defect", "of": {"defect": "B on As's site"}, "method": {"name": "r²SCAN supercell at one k-point, searched from several starting structures in PBEsol, corrected for its size, and set against HSE06's band edges", "program": "VASP 6.6.1, with our DFT code for the band edges and the permittivity, and pydefect 0.10.1 for the correction"}, "notes": ["Charges from +2 to −2 were calculated, in a supercell of 78 atoms whose images lie 10.0 Å apart. There, at one mean-value k-point, away from Γ, VASP relaxed 18 defect structures with PBEsol, and then, with r²SCAN, the best at each charge that the defect held. A relaxation stops, often at its first step in the second functional, once it is predicted to gain under 4 meV more in the first or 8 meV in the second, and that gain is counted. One that runs out of steps may have up to 50 meV left. The size correction (after Kumagai and Oba) uses a static permittivity of 5.1 to 6.0 by axis.", "The remaining notes are on the crystal's structure and ground state.", "The gap in r²SCAN is typically 20 to 30% too narrow, by our tests."], "caution": "Some of these results are doubtful; see the notes after them.", "structure": {"cell": {"a": 4.486, "c": 6.813}, "sites": [["B", "2a", 0, 0, 0], ["As", "2c", 0, 0.5, 0.25], ["O", "8g", 0.1579, 0.2246, 0.1175]], "relaxed_in": "r²SCAN", "starting_structure": "a measured one from the Crystallography Open Database"}, "values": {"host_band_gap_eV": 6.86, "stable_charges": [0, -1, -2], "further_charges_may_be_stable": true, "transition_levels": [{"charges": "0/-1", "above_valence_band_eV": 2.64, "below_conduction_band_eV": 4.22}, {"charges": "-1/-2", "above_valence_band_eV": 3.74, "below_conduction_band_eV": 3.12}], "formation_energy_with_fermi_level_at_valence_band_top_eV": {"0": 3.73, "-1": 6.37, "-2": 10.11}, "formation_energy_with_fermi_level_in_mid_gap_eV": 2.94, "growth_for_these_energies": {"favours_the_defect": "most", "chemical_potentials_from_elements_at_0_K_eV": {"B": -4.71, "As": -1.84}, "in_equilibrium_with": ["O₂ gas at 1000 K and 1 bar", "solid B₂O₃ from the Materials Project"]}, "opposite_growth": {"chemical_potentials_from_elements_at_0_K_eV": {"B": -5.03, "As": -1.51}, "in_equilibrium_with": ["solid AsO₂ from the Materials Project"], "adds_to_formation_energy_eV": 0.65}, "unpaired_electrons": {"0": 2, "-1": 1, "-2": 0}, "capture_of_a_carrier": {"charge_before": -2, "captures": "hole", "zero_phonon_line_eV": 3.74, "relaxation_energy_eV": 0.82, "mean_phonon_energy_meV": 113, "huang_rhys_factor": 7.2, "classical_barrier_to_nonradiative_capture_eV": 2.6, "emission_peak_if_radiative_eV": 2.92, "emission_width_at_300_K_eV": 0.73}}, "ground_state": {"method": "r²SCAN", "program": "our DFT code", "energy_above_hull_meV_per_atom": 0, "magnetic_order": "none"}, "notes_on_the_results": {"notes": ["Aligned by the mean electrostatic potential, HSE06's valence-band top lies 0.86 eV below r²SCAN's, and its conduction-band bottom 0.50 eV above r²SCAN's, whose gap is 5.50 eV with the supercell's settings. Unless it is said below, a deep level stays put while those edges move, so its depth changes by that edge's shift.", "At a charge of −2, it has 4 O at 1.47 Å, where As had 4 O at 1.69 Å. At a charge of −1, with one unpaired electron and 83% of the atoms' spin on two O, it has 4 O at 1.43 to 1.48 Å, where As had 4 O at 1.69 Å. At a charge of 0, with two unpaired electrons and 87% of the atoms' spin on four O, it has 4 O at 1.44 Å, where As had 4 O at 1.69 Å. At a charge of +1, with one unpaired electron and 83% of the atoms' spin on two O, it has 4 O at 1.39 to 1.51 Å, where As had 4 O at 1.69 Å, and two O have formed a bond of 1.56 Å.", "At a charge of −2 the defect can capture a hole from the valence-band top, which frees 3.74 eV. The atoms then move, by 1.2 amu^½ Å in mass-weighted distance, and give 0.82 eV to phonons, so the emission peaks at 2.92 eV. Of that relaxation, 0.30 eV is the correction for the cell's size, mostly for the ions' polarisation beyond it. The motion and its forces are only those within the cell. By the forces that set off that motion, the phonons' mean energy is 113 meV, and so the Huang–Rhys factor is 7.2. That makes the band 0.72 eV wide at half its height in the cold, and 0.73 eV at 300 K. The two states' parabolas cross 2.6 eV up, which is the classical barrier to capture without light. Any error in HSE06's gap passes into these energies. Stiff modes rule the phonons' mean energy, so the Huang–Rhys factor is a lower bound. The hole is taken from its band's edge, though by this method it first traps itself in this crystal, by 0.91 eV, which would lower the zero-phonon line by as much. In our tests in GaN, this method's emission peaks were 0.15 to 0.9 eV too low.", "At a charge of +1, but for the move of the valence-band top to HSE06's, holes are bound hardly more deeply than in the perfect crystal, if at all, and may lie on the host. So that charge isn't counted. Whether a charge more positive than 0 is stable isn't known, since that turns on an energy that this method can't give.", "These numbers aren't settled, and are only for information. With the Fermi level at the valence-band top, the formation energy came out at 3.98 eV at a charge of +2 and 2.67 eV at +1. Counted from the valence-band top, the runs put the level (+1/0) at 1.06 eV.", "O₂ is taken as no richer than at 1000 K and 1 bar, and all else is at 0 K. With the Fermi level less than 1.81 eV below the conduction-band bottom its energy is below zero, so it would form until it had pushed the Fermi level back.", "The size correction reaches 1.7 eV, so the energy at a charge of −2 is less sure. Each charge's spin was chosen at a k-point that splits degenerate levels, and in PBEsol unless another came close there, so a higher one may be the true one. Only the nearest neighbours are listed, so longer bonds may be left out. HSE06 often makes so wide a gap too narrow, by a few tenths of an eV or, in the widest, by over 2 eV, so levels may lie further from one edge or both than is given, and one just inside the true gap may be missed. The edges' error also passes into the formation energies of charged states, and of those with a shallow or localised carrier.", "The remaining notes are on the crystal's structure and ground state.", "An estimate puts this formula's other structure higher. It rests on a stored DFT result in our DFT code's r²SCAN+rVV10, shifted by a fit to the scale of our DFT code's r²SCAN. Only the shift depends on a structure that a learned potential relaxed."], "on_the_method": {"known_error": "This sort of defect wasn't checked systematically, but donors' levels deeper than 0.1 eV were 0.4 eV from measured ones on average, and anion vacancies' 0.6 eV; formation energies were 0.5 eV off for Schottky and Frenkel pairs, nearly all in halides, and a like calculation of neutral oxygen vacancies was 0.8 eV off."}}, "run_times": {"this_property": ["Our DFT code, r²SCAN single point (6 atoms, 5×5×5 k-mesh): 4 s on 4 vCPUs (Intel Xeon 6975P-C).", "Our DFT code, HSE06 single point with band energies (6 atoms, 75 k-points, bands at 2 k-points): 12 s on 16 vCPUs (Intel Xeon).", "Our DFT code, r²SCAN single point with band energies (6 atoms, 7×7×7 k-mesh, bands at 4 k-points): 6 s on 4 vCPUs (Intel Xeon).", "Our DFT code, r²SCAN DFPT Γ-point phonons, permittivity and Born charges with their ground state (6 atoms, 5×5×5 k-mesh, further k-points of its own for the field's response): 17 s on 4 vCPUs (AMD EPYC).", "pydefect, finite-size charge corrections, 20 runs: 2 to 3 s each on 4 vCPUs, summing to 45 s.", "Its runs, timed or not, include those on the perfect crystal, and any on an element, but not those behind its hull of competing phases."]}}